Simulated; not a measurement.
{"formula": "BaZnB2O5", "space_group": "C2", "property": "Seebeck coefficient against doping and temperature", "of": {"carriers": "electrons"}, "method": {"name": "Boltzmann equation at a constant relaxation time, on r²SCAN's bands with spin–orbit coupling", "program": "The DFT code and BoltzTraP2 26.3.1", "known_error": "In our only tests with gaps over 1 eV in r²SCAN, on three oxides and TiCoSb, whose gaps reach 2.2 eV, it fell short of all 14 measured coefficients, typically by a third."}, "notes": ["BoltzTraP2 interpolated the bands from 329 k-points that symmetry leaves distinct, and misses further points near the edges by about 1 meV.", "Each mass is that of one parabolic band with as many electrons and the same conductivity or Seebeck coefficient.", "The values without an axis are for grains of all orientations side by side. In so low a symmetry the axes are the conductivity's principal ones, which are found anew at each doping and temperature.", "While one sign of carrier conducts, the coefficient depends on how the relaxation time changes with energy, and not on its length. The second set of values has scattering in proportion to the density of states, which in doped crystals missed measurements by more, nearly always falling short, and sometimes had the wrong sign.", "The highest power factor is sought among the dopings of 10¹⁷ to 10²¹ per cm³ that give the coefficient the carriers' own sign, and leave the Fermi level within 0.5 eV of the gap.", "Doping only moves the Fermi level in the static crystal's bands, which is crude at 10²¹ per cm³. Phonon drag and polarons are left out, and whether the crystal can be so doped or so heated isn't calculated.", "The remaining notes are on the crystal's structure and ground state.", "The gap in r²SCAN is typically 20 to 30% too narrow, by our tests."], "caution": "Some of these results are doubtful; see the notes after them.", "values": {"net_doping_per_cm3": [1e+18, 1e+19, 1e+20, 1e+21], "seebeck_coefficient_microvolt_per_K": {"300 K": [-410, -219, -72, null], "600 K": [-500, -304, -129, null], "900 K": [-554, -357, -172, null]}, "seebeck_coefficient_with_scattering_by_density_of_states_microvolt_per_K": {"300 K": [-360, -175, -46, null], "600 K": [-451, -257, -91, null], "900 K": [-503, -307, -128, null]}, "seebeck_coefficient_by_axis_microvolt_per_K": {"best conducting": {"300 K": [-410, -219, -72, null], "600 K": [-501, -305, -130, null], "900 K": [-555, -358, -173, null]}, "second": {"300 K": [-410, -218, -71, null], "600 K": [-500, -304, -129, null], "900 K": [-553, -356, -171, null]}, "third": {"300 K": [-410, -218, -71, null], "600 K": [-500, -304, -129, null], "900 K": [-553, -356, -172, null]}}, "conductivity_over_relaxation_time_1e18_per_ohm_m_s": {"300 K": [0.053, 0.53, 5.1, null], "600 K": [0.052, 0.52, 5.0, null], "900 K": [0.05, 0.5, 4.9, null]}, "conductivity_over_relaxation_time_by_axis_1e18_per_ohm_m_s": {"best conducting": {"300 K": [0.064, 0.63, 6.1, null], "600 K": [0.062, 0.62, 6.0, null], "900 K": [0.06, 0.6, 5.9, null]}, "second": {"300 K": [0.051, 0.5, 4.8, null], "600 K": [0.049, 0.49, 4.7, null], "900 K": [0.047, 0.47, 4.6, null]}, "third": {"300 K": [0.046, 0.46, 4.4, null], "600 K": [0.045, 0.45, 4.3, null], "900 K": [0.043, 0.43, 4.2, null]}}, "fermi_level_above_the_conduction_band_bottom_eV": {"300 K": [-0.06, 0.01, 0.14, null], "600 K": [-0.17, -0.05, 0.13, null], "900 K": [-0.31, -0.12, 0.1, null]}, "conductivity_mass_in_electron_masses": {"300 K": [0.53, 0.53, 0.55, null], "600 K": [0.54, 0.54, 0.56, null], "900 K": [0.56, 0.56, 0.58, null]}, "seebeck_mass_in_electron_masses": {"300 K": [0.52, 0.52, 0.53, null], "600 K": [0.53, 0.53, 0.53, null], "900 K": [0.53, 0.53, 0.54, null]}, "highest_power_factor_over_relaxation_time_1e10_W_per_m_K2_s": {"300 K": 3.0, "600 K": 8.4, "900 K": 15}, "doping_at_that_power_factor_per_cm3": {"300 K": 3e+19, "600 K": 1e+20, "900 K": 2e+20}, "seebeck_coefficient_at_that_power_factor_microvolt_per_K": {"300 K": -130, "600 K": -132, "900 K": -135}, "gap_of_these_bands_eV": 4.16}, "structure": {"cell": {"a": 6.281, "b": 9.171, "c": 4.164, "beta": 99}, "sites": [["Ba", "2a", 0, 0, 0], ["Zn", "2b", 0, 0.4027, 0.5], ["B", "4c", 0.1725, 0.6915, 0.3748], ["O", "2b", 0, 0.7593, 0.5], ["O", "4c", 0.1999, 0.2776, 0.7821], ["O", "4c", 0.2122, 0.5465, 0.4103]], "relaxed_in": "r²SCAN", "starting_structure": "a calculated one, made by putting other elements into a structure from the Materials Project or the Crystallography Open Database and relaxing it with the learned potential PET-OMat"}, "ground_state": {"method": "r²SCAN", "program": "dft", "energy_above_hull_meV_per_atom": 9, "magnetic_order": "none"}, "notes_on_the_results": {"notes": ["The bands have a gap of 4.16 eV, against a gap of 4.17 eV without spin–orbit coupling.", "Within 0.3 eV of their bottom, the conduction bands have minima at Γ (one valley).", "A null Seebeck coefficient at one doping is where the Fermi level would lie over 0.5 eV beyond the gap, which wasn't calculated."]}, "run_times": {"this_property": ["r²SCAN+SOC single point with band energies, 3 runs (9 atoms, 80 k-points): from 10 s (bands at 46 k-points) to 28 s (bands at 226 k-points) on 16 vCPUs (AMD EPYC), summing to 51 s.", "BoltzTraP2, band interpolation and Boltzmann transport (9 atoms, 8 bands, 329 irreducible k-points): 8 s on 4 vCPUs (AMD EPYC).", "BoltzTraP2, band interpolation and search for valleys (9 atoms, 8 bands, 329 irreducible k-points): 4 s on 4 vCPUs (AMD EPYC).", "Together these used 14 vCPU-minutes."]}}